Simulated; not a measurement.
{"formula": "Ag8SiS6", "space_group": "Pna2_1", "property": "relaxed structure and ground state", "method": {"name": "SCAN", "program": "VASP 6.6.1", "in_general": "The crystal is relaxed with density functional theory in VASP, a plane-wave PAW code, using SCAN, a meta-GGA functional, with spin. DFT starts from a learned potential's guess (PET-MAD or PET-OMat) where that lies near the starting structure, and from the starting structure too where the guess goes far. A few collinear magnetic orders are tried wherever a moment survives, and the relaxation keeps the starting symmetry unless such an order lowers it. All this is at 0 K, for perfectly ordered crystals, without zero-point energy, spin–orbit coupling, a Hubbard U or long-range dispersion forces. VASP gives the energies, forces and stresses, and our own optimiser moves the atoms and the cell, with the stress corrected for the finite cutoff."}, "structure": {"cell": {"a": 15.035, "b": 7.458, "c": 10.522}, "sites": [["Ag", "4a", 0.012, 0.0206, 0], ["Ag", "4a", 0.0607, 0.2394, 0.2224], ["Ag", "4a", 0.0691, 0.576, 0.9028], ["Ag", "4a", 0.091, 0.6162, 0.5774], ["Ag", "4a", 0.1313, 0.2786, 0.7516], ["Ag", "4a", 0.2251, 1.0096, 0.9726], ["Ag", "4a", 0.2324, 0.8815, 0.5745], ["Ag", "4a", 0.2405, 0.6332, 0.7865], ["Si", "4a", 0.1234, 0.7363, 0.2345], ["S", "4a", 0.0082, 0.73, 0.1166], ["S", "4a", 0.1141, 0.8298, 0.7537], ["S", "4a", 0.1213, 0.5067, 0.3565], ["S", "4a", 0.1197, 0.2723, -0.0104], ["S", "4a", 0.1275, 0.969, 0.3542], ["S", "4a", 0.2368, 0.731, 0.1135]], "relaxed_in": "SCAN", "starting_structure": "a measured one from the Crystallography Open Database", "before_relaxation": {"space_group": "Pna2_1", "cell": {"a": 15.024, "b": 7.428, "c": 10.533}, "sites": [["Ag", "4a", 0.0158, 0.0078, 0], ["Ag", "4a", 0.0637, 0.2269, 0.2363], ["Ag", "4a", 0.0714, 0.5629, 0.9174], ["Ag", "4a", 0.0784, 0.5937, 0.5898], ["Ag", "4a", 0.1269, 0.2193, 0.7771], ["Ag", "4a", 0.2237, 0.9933, 0.9751], ["Ag", "4a", 0.2279, 0.8862, 0.5801], ["Ag", "4a", 0.2399, 0.6138, 0.7905], ["Si", "4a", 0.1235, 0.7294, 0.2498], ["S", "4a", 0.01, 0.7291, 0.1302], ["S", "4a", 0.114, 0.811, 0.7609], ["S", "4a", 0.1222, 0.4943, 0.3654], ["S", "4a", 0.1227, 0.2663, 0.0009], ["S", "4a", 0.1277, 0.9569, 0.3667], ["S", "4a", 0.2358, 0.7335, 0.1281]]}}, "values": {"volume_Å3_per_atom": 19.66, "density_g_per_cm3": 6.1, "formation_energy_eV_per_atom": -0.276, "band_gap_eV": 1.07, "least_direct_gap_eV": 1.07, "magnetic_order": "none"}, "measured": ["Measured at an unlisted temperature: a = 15.024 Å, b = 7.428 Å and c = 10.533 Å (Zeitschrift für Naturforschung B 32, 373, 1977; COD 7209375). The relaxed volume is 0.4% larger. In the measured cell, the relaxed fractional coordinates put the farthest atom 0.47 Å from its measured place. One Ag atom's 2 nearest Ag in the measured crystal lie at a mean of 3.09 Å, and in the relaxed one the same atoms lie at a mean of 3.30 Å. Either the calculation or the measurement may be at fault, since published coordinates are often much less sure than the cell."], "notes_on_the_results": {"notes": ["Relaxed Ag₈SiS₆: space group Pna2_1, 60 atoms in the primitive cell, 19.66 Å³ per atom, 6.10 g/cm³", "Neighbours: Ag1, Ag5 and Ag6 have 4 S (3 at 2.48 to 2.61 and 1 at 3.14 to 3.36 Å) and 3 Ag at 2.89 to 3.22 Å [AgS₄, with angles of 85 to 134°; more S from 3.46 Å]. Ag2 has 4 S at 2.61 to 2.70 Å and 4 Ag (2 at 2.95, 1 at 3.05 and 1 at 3.16 Å) [AgS₄ tetrahedron, angles 99 to 118°]. Ag3 and Ag7 have 4 S at 2.53 to 2.97 Å and 3 Ag at 2.88 to 3.05 Å [AgS₄, with angles of 84 to 143°; more S from 3.55 Å]. Ag4 has 3 S (1 at 2.47, 1 at 2.51 and 1 at 3.01 Å, the nearest two 152° apart) and 6 Ag at 2.91 to 3.22 Å [1 more S at 3.40 Å]. Ag8 has 2 S at 2.43 and 2.44 Å (169° apart) and 5 Ag at 2.88 to 3.16 Å. Si has 4 S (2 at 2.13, 1 at 2.14 and 1 at 2.15 Å) [SiS₄ tetrahedron]. S1 and S3 have 1 Si at 2.13 to 2.14 Å and 4 Ag (3 at 2.49 to 2.69 and 1 at 2.97 to 3.01 Å). S2 has 8 Ag (5 at 2.43 to 2.70 and 3 at 3.14 to 3.36 Å). S4 has 6 Ag at 2.48 to 2.62 Å. S5 has 1 Si at 2.15 Å and 4 Ag at 2.44 to 2.88 Å. S6 has 1 Si at 2.13 Å and 3 Ag (1 at 2.48, 1 at 2.56 and 1 at 2.68 Å). The shortest Ag–Si distance is 3.64 Å.", "DFT ends in this structure both from the starting structure and from a learned potential's guess.", "Formation energy: −0.276 eV per atom, from fcc Ag (space group Fm-3m), Si (space group Fd-3m) and orthorhombic S₈ (space group Fddd).", "Magnetism: no moments survive from a start with parallel spins.", "Band gap (SCAN): 1.07 eV, direct, at Γ."]}, "run_times": {"this_calculation": ["The learned potential PET-MAD, first guess at the structure, which DFT may not use (60 atoms): 17 s on 4 vCPUs (Intel Xeon).", "VASP, SCAN single point, 3 runs (60 atoms): from 26 min (4 k-points, spin-polarised, light settings) to 43 min (16 k-points) on 16 vCPUs (AMD EPYC), summing to 1.8 h.", "The learned potential PET-OMat, finite-difference Hessian to precondition DFT's relaxation, 2 runs (60 atoms): 28 to 32 s each on 4 vCPUs (AMD EPYC).", "VASP, SCAN relaxation, 2 runs (60 atoms, 4 k-points): 3.4 h (11 steps) and 3.6 h (14 steps) on 16 vCPUs (AMD EPYC).", "VASP, SCAN single point with band energies (60 atoms, 12 k-points, bands at 39 k-points): 2.5 h on 16 vCPUs (AMD EPYC).", "Together these used 182 vCPU-hours."]}}